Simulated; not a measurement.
{"formula": "Y8NiGa2", "space_group": "C2/m", "property": "relaxed structure and formation energy", "method": {"name": "r²SCAN", "program": "dft", "known_error": "On magnetic metals in our tests, it missed measured formation enthalpies by 0.08 eV per atom and volumes by 2% on average. Its competing phases and elements may have used any of our builds. Put on one zero, their energies agreed within 0.13 meV per atom in nine of ten, but about one magnetic run in fifty ended in another state."}, "notes": ["A learned potential took the relaxation's first steps, and DFT finished it. No distortion of lower symmetry was looked for, except any that an order of spins or orbitals brings, so the crystal may be unstable against one.", "The hull is built from a list of measured and predicted phases of these elements, in the same method. Most of those were relaxed by a learned potential and then loosely by DFT, which in a few left the potential's cell as it was.", "In our tests the cohesive energies of 22 transition metals missed by 0.4 eV per atom on average, and a compound carries its elements' errors in proportion.", "The states at the Fermi level are averaged over about 0.1 eV.", "A label such as Y1 counts that element's sites, in the structure's order.", "The formation energy is relative to hcp Y (ferromagnetic in r²SCAN, unlike the real metal; the moments lower that metal by about 40 meV per Y atom), ferromagnetic fcc Ni and α-Ga.", "Our list of phases has no other structure of this formula, so none was compared."], "caution": "Some of these results are doubtful; see the notes after them.", "structure": {"cell": {"a": 18.564, "b": 4.913, "c": 6.59, "beta": 103.48}, "sites": [["Y", "4i", 0.089, 0, 0.4532], ["Y", "4i", 0.1531, 0, 0.9827], ["Y", "4i", 0.2896, 0, 0.6754], ["Y", "4i", 0.4756, 0, 0.2111], ["Ni", "2a", 0, 0, 0], ["Ga", "4i", 0.3148, 0, 0.2453]], "relaxed_in": "r²SCAN", "before_relaxation": {"source": "a calculated one from the Alexandria database", "space_group": "C2/m", "cell": {"a": 18.354, "b": 4.933, "c": 6.626, "beta": 101.76}, "sites": [["Y", "4i", 0.0906, 0, 0.4588], ["Y", "4i", 0.1513, 0, 0.9809], ["Y", "4i", 0.2903, 0, 0.6811], ["Y", "4i", 0.4776, 0, 0.2192], ["Ni", "2a", 0, 0, 0], ["Ga", "4i", 0.3121, 0, 0.2433]]}}, "values": {"formation_energy_eV_per_atom": -0.288, "energy_above_hull_meV_per_atom": 84, "cohesive_energy_eV_per_atom": 4.22, "band_gap_eV": 0.0, "states_at_fermi_level_per_eV_per_atom": 0.74, "unenhanced_sommerfeld_coefficient_mJ_per_K2_per_mol_of_atoms": 1.75, "density_g_per_cm3": 5.17, "volume_Å3_per_atom": 26.57, "magnetic_order": "antiferromagnetic", "kind_of_order_is_decided_in_this_method": true, "net_moment_μB_per_formula_unit": 0.0, "dimensions_of_bonding": 3, "is_polar": false, "nearest_neighbours_Å": {"Y–Ni": 2.87, "Y–Ga": 2.98}, "neighbours": {"Y1": "1 Ni at 3.06 Å, 10 Y at 3.38 to 3.69 Å and 2 Ga at 3.39 Å", "Y2": "1 Ni at 2.87 Å, 3 Ga (2 at 3.01 and 1 at 3.10 Å) and 7 Y at 3.34 to 3.59 Å", "Y3": "4 Ga (1 at 2.98, 2 at 3.25 and 1 at 3.67 Å) and 8 Y at 3.34 to 3.67 Å", "Y4": "2 Ni at 2.91 Å, 1 Ga at 3.04 Å and 8 Y at 3.12 to 3.70 Å", "Ni": "8 Y (2 at 2.87, 4 at 2.91 and 2 at 3.06 Å) [cube]", "Ga": "10 Y at 2.98 to 3.67 Å"}, "lowest_mixture_of_other_formulas": [{"formula": "Y3Ga2", "space_group": "I4/mcm", "share_of_atoms": 0.455, "formation_energy_eV_per_atom": -0.653, "structure_is_from": "the Materials Project"}, {"formula": "Y3Ni", "space_group": "Pnma", "share_of_atoms": 0.364, "formation_energy_eV_per_atom": -0.206, "structure_is_from": "the Materials Project"}, {"formula": "Y", "share_of_atoms": 0.182}], "energy_above_that_mixture_meV_per_atom": 84}, "notes_on_the_results": {"notes": ["DFT often gives a metal weak moments that the real one lacks, so this one's may not be real."]}, "run_times": {"relaxation_and_ground_state": ["The learned potential PET-OMat, first guess at the structure, which DFT may not use (11 atoms): 10 s on 4 vCPUs (AMD EPYC).", "r²SCAN single point (11 atoms, 36 k-points, spin-polarised): 49 s on 4 vCPUs (AMD EPYC).", "r²SCAN single point, 12 runs: from 8 s (11 atoms, 196 k-points, light settings) to 3.3 min (22 atoms, 98 k-points, spin-polarised, light settings) on 16 vCPUs (AMD EPYC), summing to 11 min.", "r²SCAN relaxation (11 atoms, 144 k-points, spin-polarised, 7 steps): 64 s on 16 vCPUs (AMD EPYC).", "r²SCAN single point with band energies (22 atoms, 180 k-points, bands at 131 k-points, spin-polarised): 1.7 min on 16 vCPUs (AMD EPYC).", "Together these used 3.7 vCPU-hours."]}}